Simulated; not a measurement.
{"formula": "Na4FePtO6", "space_group": "C2", "property": "electric field gradients and quadrupole couplings", "method": {"name": "r²SCAN+U (U = 2.5 eV on Fe)", "program": "dft", "known_error": "In our tests on 74 crystals, none a known magnet or with a U, 83 quadrupole couplings lay typically 10% from the measured ones, but small ones can be far off, and in four salts with nearly degenerate d orbitals Fe's Mössbauer splittings were mostly 1.6 to 3 times too large."}, "notes": ["The gradients are for atoms at rest. Vzz is the tensor's principal value of largest size. A coupling is the size of eQVzz/h, for the isotope's tabulated quadrupole moment Q (Stone, IAEA, INDC(NDS)-0833, 2021). A site's number counts its element's sites in the structure's order.", "Spin–orbit coupling is left out, which can move the gradients at and beside Pt. In our tests it moved some heavy elements' by next to nothing, and Bi's in Bi₂Se₃ by over half.", "The gradients are those of the magnetic state, whose order, uneven filling of the orbitals or slight distortion can give a site a gradient or an asymmetry that the structure's symmetry forbids. Where it makes a site's atoms differ, the largest is given. An NQR line leaves out the hyperfine field of that order, which would split it.", "The remaining notes are on the crystal's structure and ground state.", "r²SCAN+U can choose the wrong magnetic order, or give one to a crystal that really has none."], "caution": "Some of these results are doubtful; see the notes after them.", "values": {"sites": {"Na1": {"Vzz_1e21_V_per_m2": -1.1, "asymmetry": 0.48, "Vzz_axis": "at 41° to its shortest bond (to O)", "isotope": "23Na", "quadrupole_coupling_size_MHz": 2.77, "highest_NQR_line_MHz": 1.44}, "Na2": {"Vzz_1e21_V_per_m2": -1.37, "asymmetry": 0.92, "Vzz_axis": "at 40° to its shortest bond (to O)", "isotope": "23Na", "quadrupole_coupling_size_MHz": 3.44, "highest_NQR_line_MHz": 1.95}, "Na3": {"Vzz_1e21_V_per_m2": -1.98, "asymmetry": 0.12, "Vzz_axis": "towards a neighbouring O", "isotope": "23Na", "quadrupole_coupling_size_MHz": 4.98, "highest_NQR_line_MHz": 2.5}, "Na4": {"Vzz_1e21_V_per_m2": 0.92, "asymmetry": 0.04, "Vzz_axis": "at 61° to its shortest bond (to O)", "isotope": "23Na", "quadrupole_coupling_size_MHz": 2.31, "highest_NQR_line_MHz": 1.15}, "Fe": {"Vzz_1e21_V_per_m2": 2.15, "asymmetry": 0.04}, "Pt": {"Vzz_1e21_V_per_m2": null}, "O1": {"Vzz_1e21_V_per_m2": 10.3, "asymmetry": 0.69, "isotope": "17O", "quadrupole_coupling_size_MHz": 6.37, "highest_NQR_line_MHz": 1.77}, "O2": {"Vzz_1e21_V_per_m2": 10.6, "asymmetry": 0.61, "isotope": "17O", "quadrupole_coupling_size_MHz": 6.55, "highest_NQR_line_MHz": 1.85}, "O3": {"Vzz_1e21_V_per_m2": 10.2, "asymmetry": 0.7, "isotope": "17O", "quadrupole_coupling_size_MHz": 6.33, "highest_NQR_line_MHz": 1.76}}}, "structure": {"cell": {"a": 5.384, "b": 9.32, "c": 5.604, "beta": 109.09}, "sites": [["Na", "2a", 0, 0, 0], ["Na", "2a", 0, 0.3163, 0], ["Na", "2a", 0, 0.6588, 0], ["Na", "2b", 0, 0.1578, 0.5], ["Fe", "2b", 0, 0.4909, 0.5], ["Pt", "2b", 0, 0.8253, 0.5], ["O", "4c", 0.2034, 0.6597, 0.708], ["O", "4c", 0.2485, 0.4731, 0.2914], ["O", "4c", 0.2433, 0.8413, 0.2931]], "relaxed_in": "r²SCAN+U (U = 2.5 eV on Fe)", "starting_structure": "a guess, made by putting other elements into another crystal's structure, and relaxing or resizing it with learned potentials"}, "ground_state": {"method": "r²SCAN+U", "program": "dft", "energy_above_hull_meV_per_atom": 16, "magnetic_order": "ferrimagnetic", "kind_of_order_is_decided_in_this_method": false}, "notes_on_the_results": {"notes": ["In 10²¹ V/m², Vzz comes out as +2.3 (asymmetry 0.34) at Pt. That isn't given as a value, since it's what is left of large parts that cancel, on which our codes have disagreed.", "At Fe, O1, O2 and O3, a coarser mesh of k-points may change the gradient by up to a quarter, or by 0.04 × 10²¹ V/m² where it is small.", "Where the asymmetry is near 1, Vzz's sign and axis say little.", "The remaining notes are on the crystal's structure and ground state.", "The magnetic order is undecided, since the lowest states are too close to rank with confidence.", "The electrons with a U may settle in several states, and this is the lowest that a search found in this cell.", "The ground state's Fermi level lies about 0.2 eV below a gap of about 2.0 eV, with 1 hole between them for every 12 atoms.", "The crystal comes out as a metal with its U, which suits insulators: a U favours moments, and an order of charges or orbitals that would open a gap can be missed."]}, "run_times": {"this_property": ["r²SCAN+U single point with electric field gradients, 2 runs (12 atoms, spin-polarised): 65 s (9×9×9 k-mesh) and 3.2 min (1,584 k-points) on 16 vCPUs (Intel Xeon)."]}}